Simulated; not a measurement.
{"formula": "PdAu2Bi", "space_group": "P4/mmm", "property": "optical response and colour of a metal", "method": {"name": "r²SCAN", "program": "dft", "known_error": "In our tests on 21 metals, its reflectance near 633 nm missed the measured one by 4 percentage points in the median, but by 19 to 28 in copper, TiN and AuAl₂, and in an earlier test by 38 in VN."}, "notes": ["The spectrum is that of independent particles, without local fields or spin–orbit coupling. The free electrons' damping isn't calculated, but taken as 0.1 eV. The transitions between bands are smeared by 0.1 eV, and their lifetimes, which would smooth peaks and dips, are left out.", "A reflectance is a flat surface's at normal incidence, and the colour is that of its mirror reflection in daylight. They and ε are means over polarisations. The film is free-standing and has that mean ε, and the sunlight is AM1.5G. The sphere is far smaller than the wavelength, and a value for a range is a mean over photon energy.", "r²SCAN puts the filled d bands of Au too high, so any transitions from them begin too low, in a true metal by some tenths of an eV.", "The lowest plasmon is taken as the first energy at which ε₁ rises through zero with an ε₂ under 2, or under 5 if that zero is sharp. The strongest peak of energy loss can lie far higher. Over 8 eV ε₁ often grazes zero, so the plasmon can be many eV wide, and another zero could have counted. Its energy hasn't been tested against measurement."], "values": {"unscreened_plasma_energy_of_free_electrons_eV": 6.17, "least_unscreened_plasma_energy_over_polarisations_eV": 5.69, "polarisation_of_plasmon_and_onset": "along c", "lowest_plasmon_eV": 11.72, "interband_onset_eV": null, "reflectance_percent": {"450 nm": 55, "550 nm": 59, "633 nm": 61, "650 nm": 62}, "permittivity_at_633_nm": {"ε1": -6.6, "ε2": 22}, "interband_ε2": {"0.5 eV": 28, "0.75 eV": 30, "1 eV": 33, "1.25 eV": 34, "1.5 eV": 29, "2 eV": 21, "3 eV": 16, "5 eV": 6.1}, "plasmonic_quality_−ε1/ε2_at_633_nm": 0.29, "colour_CIELAB": {"L*": 82, "a*": 0, "b*": 4, "C*": 4}, "sunlight_absorbed_by_an_opaque_piece_percent": 35, "daylight_through_a_10_nm_film_percent": 21, "width_of_hyperbolic_range_eV": 0.0, "absorption_of_a_small_sphere_in_water_um2_per_um3": {"400 to 700 nm": 14, "700 to 1350 nm": 4.3}, "mean_interband_ε2_from_800_to_2500_nm": 32}, "structure": {"cell": {"a": 3.719, "c": 5.702}, "sites": [["Pd", "1a", 0, 0, 0], ["Au", "2h", 0.5, 0.5, 0.2354], ["Bi", "1b", 0, 0, 0.5]], "relaxed_in": "r²SCAN", "starting_structure": "a calculated one from the Alexandria database"}, "ground_state": {"method": "r²SCAN", "program": "dft", "energy_above_hull_meV_per_atom": 129, "magnetic_order": "none"}, "notes_on_the_results": {"notes": ["The free electrons' plasma energy is 6.17 eV (5.7 across c and 7.0 along c). The plasmon is given for light polarised along c, where the crystal conducts best. That polarisation's ε₁ first rises through zero at 10.82 eV, but with an ε₂ of 2.2 that is too damped to count as a plasmon. With such a loss a zero counts only if its width is under a fifth of its energy, and this one's width is 5.08 eV. The lowest zero that is sharp, or has little loss, is the plasmon at 11.72 eV.", "Up to 8 eV, the mean ε₂ of the transitions between bands has a local peak of 35 at 1.2 eV. For light polarised along c, the ε₂ of the transitions between bands is already over 1 at 0.3 eV, the lowest energy that is looked at, so no onset is given. A clear window, in which it stays under 1 just above the plasmon, is looked for only where the plasmon lies under 5 eV.", "At 633 nm, depending on the polarisation, it reflects 63% across c and 58% along c, a contrast of 5 points.", "The absorption of a small sphere of it in water has no strong, clear peak between 0.5 and 5 eV, but rises to 88 μm² per μm³ by 5 eV. The sphere's plasmon needs ε₁ near −3.5 and a small ε₂.", "From 1.01 eV to 1.15 eV, ε₁ is negative for one polarisation and positive for another. But to count as hyperbolic it has to be larger in size than ε₂ in both, and no such range is 0.05 eV wide. Within that stretch it comes nearest at 1.08 eV, where ε is 1.0 + 41i across c and −31 + 28i along c."]}, "run_times": {"this_property": ["r²SCAN single point with independent-particle optics (4 atoms, 720 k-points, 180-point k-mesh for the optics, 66 bands, k·p interpolation between the k-points): 16 s on 4 vCPUs (AMD EPYC)."]}}